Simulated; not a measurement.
{"formula": "LaP3O9", "space_group": "Cc", "property": "orbital make-up of the electronic states", "method": {"name": "r²SCAN, with Löwdin's projections of the states", "program": "our DFT code", "known_error": "In our tests on 61 crystals, our DFT code and VASP agreed within 0.05 eV on a centre and 1 point on a share nine times in ten, but another choice of orbitals often changes a share by 10 to 60% of itself, and typically moves a centre by 0.1 eV, or by 0.3 for an early metal's d and 0.7 for a metal's p."}, "notes": ["Our DFT code projects the states on free atoms' orbitals, made orthogonal by Löwdin's method, and our own script averages over energy, so counts and shares are approximate.", "A shell's centre is the mean energy of the middle 80% of its filled states, over all its element's atoms, and its marks are the means around their 10% and 90% points. Its count includes its share of the bonds, so a formally empty shell has one too.", "What a shell has below the lowest energy that is counted, as in the 2s bands of N, O and F, is left out, so its count can be short.", "Energies are from the valence-band top, and states are counted down to −12 eV. A shell may have gaps between its marks, so its centre is a mean and needn't be a level. Weight in a distant band can pull a mark far out, and the centre too.", "The shares of the highest filled and the lowest empty state are means over any states that are degenerate with them. Those within 0.3 eV can differ, since a flatter band nearby can outweigh that state.", "The rest of the states lies in shells that aren't named, such as most elements' outer s, or in no orbital, as between the atoms. Most metals' empty p shells aren't projected on, so their neighbours' counts and shares take in part of that weight.", "The d shell of La is wide enough to take in part of the neighbours' states, so its weight in the filled states can be too high.", "The f shell of La is empty in the free atom, so its count is mixed in from other states, and its weight in the filled states depends much on the projection.", "r²SCAN puts the empty f levels of La too low, so their share of the lowest empty states can be too high.", "The remaining notes are on the crystal's structure and ground state.", "The gap in r²SCAN is typically 20 to 30% too narrow, by our tests."], "caution": "The crystal's structure or ground state is in some doubt; see the notes after the results.", "values": {"filled_shells": {"La 5d": {"electrons_per_atom": 1.0, "centre_eV": -3.2, "lower_mark_eV": -5.7, "upper_mark_eV": -0.7}, "La 4f": {"electrons_per_atom": 0.2, "centre_eV": -1.95, "lower_mark_eV": -4.9, "upper_mark_eV": -0.3}, "P 3p": {"electrons_per_atom": 1.1, "centre_eV": -5.43, "lower_mark_eV": -9.9, "upper_mark_eV": -1.8}, "O 2p": {"electrons_per_atom": 4.9, "centre_eV": -2.55, "lower_mark_eV": -6.7, "upper_mark_eV": -0.4}}, "shares_within_0.3_eV_of_the_valence_band_top_percent": {"O 2p": 96, "La 5d": 1, "P 3p": 1, "La 4f": 1, "the rest": 2}, "shares_within_0.3_eV_of_the_conduction_band_bottom_percent": {"La 4f": 97, "O 2p": 1, "the rest": 1}, "shares_of_the_highest_filled_state_percent": {"O 2p": 97, "La 4f": 1, "the rest": 2}, "shares_of_the_lowest_empty_state_percent": {"La 4f": 97, "the rest": 2}}, "structure": {"cell": {"a": 14.829, "b": 6.913, "c": 10.387, "beta": 127.85}, "sites": [["La", "4a", 0, 0.2304, 0], ["P", "4a", 0.1585, 0.4086, 0.8389], ["P", "4a", 0.2568, 0.0953, 0.7739], ["P", "4a", 0.339, 0.3943, 0.6543], ["O", "4a", 0.0865, 0.3095, 0.8738], ["O", "4a", 0.1014, 0.4971, 0.6753], ["O", "4a", 0.1375, 0.0297, 0.645], ["O", "4a", 0.2302, 0.4242, 0.4688], ["O", "4a", 0.258, 0.2649, 0.8799], ["O", "4a", 0.3055, 0.1943, 0.6891], ["O", "4a", 0.3426, 0.0503, 0.3896], ["O", "4a", 0.3483, 0.4498, 0.2611], ["O", "4a", 0.4408, 0.3606, 0.6605]], "relaxed_in": "r²SCAN", "starting_structure": "a guess, made by putting other elements into another crystal's structure, and relaxing or resizing it with learned potentials"}, "ground_state": {"method": "r²SCAN", "program": "our DFT code", "energy_above_hull_meV_per_atom": 28, "magnetic_order": "none"}, "notes_on_the_results": {"notes": ["The remaining notes are on the crystal's structure and ground state.", "The crystal lies 28 meV per atom above another structure of this formula, a measured one (COD 1530369) in space group C222_1."]}, "run_times": {"this_property": ["Our DFT code, r²SCAN single point with density of states (26 atoms, 5×5×5 k-mesh, 10×10×10 k-mesh for the density of states): 3.3 min on 16 vCPUs (AMD EPYC)."]}}